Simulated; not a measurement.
{"formula": "GeSiTe3", "space_group": "P-31m", "property": "optical response and colour of a metal", "method": {"name": "r²SCAN+rVV10", "program": "dft", "known_error": "In our tests on 21 metals, its reflectance near 633 nm missed the measured one by 4 percentage points in the median, but by 19 to 28 in copper, TiN and AuAl₂, and in an earlier test by 38 in VN."}, "notes": ["The spectrum is that of independent particles, without local fields or spin–orbit coupling. The free electrons' damping isn't calculated, but taken as 0.1 eV. The transitions between bands are smeared by 0.1 eV, and their lifetimes, which would smooth peaks and dips, are left out.", "A reflectance is a flat surface's at normal incidence, and the colour is that of its mirror reflection in daylight. They and ε are means over polarisations. The film is free-standing and has that mean ε, and the sunlight is AM1.5G. The sphere is far smaller than the wavelength, and a value for a range is a mean over photon energy.", "Local fields would change ε most for light polarised perpendicular to its layers.", "The lowest plasmon is taken as the first energy at which ε₁ rises through zero with an ε₂ under 2, or under 5 if that zero is sharp. The strongest peak of energy loss can lie far higher. Over 8 eV ε₁ often grazes zero, so the plasmon can be many eV wide, and another zero could have counted. Its energy hasn't been tested against measurement."], "structure": {"cell": {"a": 6.88, "c": 7.075}, "sites": [["Ge", "2c", "1/3", "2/3", 0], ["Si", "2e", 0, 0, 0.1633], ["Te", "6k", 0.3491, 0, 0.2658]], "relaxed_in": "r²SCAN+rVV10", "starting_structure": "a calculated one from the Open Quantum Materials Database"}, "values": {"unscreened_plasma_energy_of_free_electrons_eV": 2.71, "least_unscreened_plasma_energy_over_polarisations_eV": 2.28, "polarisation_of_plasmon_and_onset": "across c", "lowest_plasmon_eV": 16.93, "interband_onset_eV": null, "reflectance_percent": {"450 nm": 45, "550 nm": 38, "633 nm": 36, "650 nm": 35}, "permittivity_at_633_nm": {"ε1": 12, "ε2": 7.7}, "interband_ε2": {"0.5 eV": 13, "0.75 eV": 11, "1 eV": 7.7, "1.25 eV": 8.3, "1.5 eV": 6.9, "2 eV": 7.7, "3 eV": 19, "5 eV": 11}, "colour_CIELAB": {"L*": 68, "a*": 0, "b*": -8, "C*": 8}, "sunlight_absorbed_by_an_opaque_piece_percent": 61, "daylight_through_a_10_nm_film_percent": 38, "width_of_hyperbolic_range_eV": 0.0, "absorption_of_a_small_sphere_in_water_um2_per_um3": {"400 to 700 nm": 6.7, "700 to 1350 nm": 5.1}, "mean_interband_ε2_from_800_to_2500_nm": 9.4}, "ground_state": {"method": "r²SCAN+rVV10", "program": "dft", "energy_above_hull_meV_per_atom": 10, "magnetic_order": "none"}, "notes_on_the_results": {"notes": ["The free electrons' plasma energy is 2.71 eV (2.9 across c and 2.3 along c). The plasmon is given for light polarised across c, where the crystal conducts best. That polarisation's ε₁ first rises through zero at 0.86 eV, but with an ε₂ of 10 that is too damped to count as a plasmon. The lowest zero that is sharp, or has little loss, is the plasmon at 16.93 eV.", "Up to 8 eV, the mean ε₂ of the transitions between bands has local peaks of 15 at 0.6 eV and 19 at 3.6 eV. For light polarised across c, the ε₂ of the transitions between bands is already over 1 at 0.3 eV, the lowest energy that is looked at, so no onset is given. A clear window, in which it stays under 1 just above the plasmon, is looked for only where the plasmon lies under 5 eV.", "At 633 nm, depending on the polarisation, it reflects 37% across c and 32% along c, a contrast of 5 points.", "Between 0.5 and 5 eV, a small sphere of it in water absorbs with its most prominent peak at 0.85 eV, where its cross-section for each volume is 6.4 μm² per μm³ and ε is −0.36 + 11i for the polarisation that absorbs most. By 5 eV that cross-section has risen further, to 47. The sphere's plasmon needs ε₁ near −3.5 and a small ε₂.", "From 3.79 eV to 4.27 eV, ε₁ is negative for one polarisation and positive for another, and that is the widest of several such stretches. But to count as hyperbolic it has to be larger in size than ε₂ in both, and no such range is 0.05 eV wide. Within that stretch it comes nearest at 4.09 eV, where ε is −2.2 + 15i across c and 2.5 + 16i along c."]}, "run_times": {"this_property": ["r²SCAN+rVV10 single point with independent-particle optics (10 atoms, 294 k-points, 79 empty bands): 18 min on 4 vCPUs (AMD EPYC)."]}}